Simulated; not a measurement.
{"formula": "Pd4Pt5Zn", "space_group": "P4/mmm", "property": "relaxed structure and formation energy", "method": {"name": "r²SCAN", "program": "dft", "known_error": "On alloys and other crystals with few anions or none in our tests, it missed measured formation enthalpies by 0.05 eV per atom and volumes by 1.5% on average. Its competing phases and elements may have used any of our builds. Put on one zero, their energies agreed within 0.13 meV per atom in nine of ten, but about one magnetic run in fifty ended in another state."}, "notes": ["A learned potential took the relaxation's first steps, and DFT finished it. No distortion of lower symmetry was looked for, except any that an order of spins or orbitals brings, so the crystal may be unstable against one.", "The values with spin–orbit coupling rest on a further run, with no atom moved. All the others leave it out.", "The hull is built from a list of measured and predicted phases of these elements, in the same method. Most of those were relaxed by a learned potential and then loosely by DFT, which in a few left the potential's cell as it was.", "In our tests the cohesive energies of 22 transition metals missed by 0.4 eV per atom on average, and a compound carries its elements' errors in proportion.", "The states at the Fermi level are averaged over about 0.1 eV.", "A label such as Pd1 counts that element's sites, in the structure's order.", "The formation energy is relative to fcc Pd (ferromagnetic in r²SCAN, unlike the real metal; the moments lower that metal by about 10 meV per Pd atom), fcc Pt and hcp Zn.", "Our list of phases has no other structure of this formula, so none was compared."], "structure": {"cell": {"a": 2.774, "c": 19.345}, "sites": [["Pd", "2g", 0, 0, 0.101], ["Pd", "2g", 0, 0, 0.3042], ["Pt", "1c", 0.5, 0.5, 0], ["Pt", "2h", 0.5, 0.5, 0.2019], ["Pt", "2h", 0.5, 0.5, 0.4079], ["Zn", "1b", 0, 0, 0.5]], "relaxed_in": "r²SCAN", "before_relaxation": {"source": "a calculated one from the Alexandria database", "space_group": "P4/mmm", "cell": {"a": 2.793, "c": 19.579}, "sites": [["Pd", "2g", 0, 0, 0.1009], ["Pd", "2g", 0, 0, 0.3038], ["Pt", "1c", 0.5, 0.5, 0], ["Pt", "2h", 0.5, 0.5, 0.2018], ["Pt", "2h", 0.5, 0.5, 0.4073], ["Zn", "1b", 0, 0, 0.5]]}}, "values": {"formation_energy_eV_per_atom": -0.154, "energy_above_hull_meV_per_atom": 27, "cohesive_energy_eV_per_atom": 4.78, "band_gap_eV": 0.0, "states_at_fermi_level_per_eV_per_atom": 1.44, "unenhanced_sommerfeld_coefficient_mJ_per_K2_per_mol_of_atoms": 3.4, "density_g_per_cm3": 16.36, "volume_Å3_per_atom": 14.88, "magnetic_order": "none", "formation_energy_with_spin_orbit_eV_per_atom": -0.152, "band_gap_with_spin_orbit_eV": 0.0, "states_at_fermi_level_with_spin_orbit_per_eV_per_atom": 1.34, "dimensions_of_bonding": 3, "is_polar": false, "nearest_neighbours_Å": {"Pt–Zn": 2.65, "Pd–Pd": 2.77, "Pd–Pt": 2.77}, "neighbours": {"Pd1": "8 Pt at 2.77 Å and 4 Pd at 2.77 Å [cuboctahedron]", "Pd2": "4 Pd at 2.77 Å and 8 Pt (4 at 2.79 and 4 at 2.81 Å) [cuboctahedron]", "Pt1": "8 Pd at 2.77 Å and 4 Pt at 2.77 Å [cuboctahedron]", "Pt2": "8 Pd (4 at 2.77 and 4 at 2.79 Å) and 4 Pt at 2.77 Å [cuboctahedron]", "Pt3": "4 Zn at 2.65 Å, 4 Pt at 2.77 Å and 4 Pd at 2.81 Å [cuboctahedron]", "Zn": "8 Pt at 2.65 Å and 4 Zn at 2.77 Å [cuboctahedron]"}, "shortest_distances_of_other_pairs_Å": {"Pd–Zn": 3.79}, "lowest_mixture_of_other_formulas": [{"formula": "Pd2Pt5Zn", "space_group": "I4/mmm", "share_of_atoms": 0.6, "formation_energy_eV_per_atom": -0.222, "structure_is_from": "Alexandria"}, {"formula": "PdPt", "space_group": "R-3m", "share_of_atoms": 0.2, "formation_energy_eV_per_atom": -0.04, "structure_is_from": "the Materials Project"}, {"formula": "Pd6PtZn", "space_group": "Fm-3m", "share_of_atoms": 0.2, "formation_energy_eV_per_atom": -0.2, "structure_is_by_analogy": true}], "energy_above_that_mixture_meV_per_atom": 27}, "notes_on_the_results": {"notes": ["The relaxed crystal is itself among the listed phases, one from Alexandria.", "No lower state came from starting with parallel or opposed spins. The first, coarse run had moments, which died in the relaxation."]}, "run_times": {"relaxation_and_ground_state": ["The learned potential PET-MAD, first guess at the structure, which DFT may not use (10 atoms): 10 s on 4 vCPUs (Intel Xeon).", "r²SCAN single point, 16 runs (10 atoms): from 10 s (242 k-points, light settings) to 47 s (242 k-points, spin-polarised, light settings) on 4 vCPUs (AMD EPYC), summing to 6.0 min.", "r²SCAN single point, 5 runs (20 atoms, spin-polarised, light settings): from 9 s (121 k-points) to 25 s (162 k-points) on 16 vCPUs (AMD EPYC), summing to 86 s.", "r²SCAN relaxation, 2 runs (10 atoms, 242 k-points, spin-polarised): 21 s (5 steps) and 23 s (6 steps) on 16 vCPUs (AMD EPYC).", "r²SCAN single point with band energies (10 atoms, 288 k-points, bands at 167 k-points): 11 s on 16 vCPUs (AMD EPYC).", "r²SCAN single point with density of states (10 atoms, 162 k-points, 1,296-point k-mesh for the density of states): 20 s on 4 vCPUs (AMD EPYC).", "r²SCAN+SOC single point with density of states (10 atoms, 162 k-points, 1,296-point k-mesh for the density of states): 27 s on 16 vCPUs (AMD EPYC).", "Together these used 71 vCPU-minutes."]}}